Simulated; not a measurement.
{"formula": "LaMo6Se4S4", "space_group": "P1", "property": "surface energy and work function", "of": {"face": "(0 1 0)", "terminations": ["half a plane of La, with S at 0.76 Å beneath it as cut", "half a plane of La, with Se at 0.94 Å beneath it as cut"]}, "method": {"name": "r²SCAN on a slab", "program": "dft", "known_error": "In our r²SCAN tests, work functions were 0.2 eV too low on average and up to 0.7 (37 faces of 16 crystals), and five elements' mean surface energies within 21% of measurement; compounds' are untested."}, "notes": ["The surface stress is rough: in our test on one face of a metal, it went from 0.8 to 1.9 N/m with the mesh and the thickness.", "The cut leaves half of one plane on each side, and a face that ends in a whole plane can have very different values.", "The cut breaks 4.4 La–S (2.83 to 3.17 Å), 4.4 La–Se (3.05 to 3.28 Å), 2.2 Mo–S (2.65 Å) and 2.2 Mo–Se (2.68 Å) bonds per nm², for the two new faces together.", "The slab's two sides differ, so its energy and stress are their means, and any pair of numbers is in the order of the terminations.", "The slab is bare and stoichiometric. A learned potential (PET-OMat) chose its cut and starting positions, from which r²SCAN relaxed it, with its middle held. A reconstruction may have been missed, and no other thickness was tried."], "caution": "Some of these results are doubtful; see the notes after them.", "structure": {"cell": {"a": 6.68, "b": 6.694, "c": 6.743, "alpha": 90.34, "beta": 90.87, "gamma": 90.66}, "sites": [["La", "1a", 0, 0, 0], ["Mo", "1a", 0.2465, 0.5389, 0.577], ["Mo", "1a", 0.426, 0.2179, 0.441], ["Mo", "1a", 0.4502, 0.5598, 0.2389], ["Mo", "1a", 0.5684, 0.4029, 0.7585], ["Mo", "1a", 0.594, 0.7501, 0.5556], ["Mo", "1a", 0.7749, 0.4232, 0.4207], ["Se", "1a", 0.2551, 0.86, 0.3725], ["Se", "1a", 0.3908, 0.7375, 0.8774], ["Se", "1a", 0.6268, 0.2282, 0.1187], ["Se", "1a", 0.8938, 0.6112, 0.7531], ["S", "1a", 0.1351, 0.3591, 0.2638], ["S", "1a", 0.2513, 0.2265, 0.7492], ["S", "1a", 0.7443, 0.114, 0.6189], ["S", "1a", 0.7688, 0.7362, 0.2478]], "relaxed_in": "r²SCAN", "starting_structure": "a calculated one from the Materials Project", "slab": {"atoms": 60, "thickness_A": 13.4, "surface_cell": {"a": 6.74, "b": 13.36, "gamma": 90.9}}}, "values": {"mean_surface_energy_J_per_m2": 0.66, "work_function_eV": [4.51, 3.78], "mean_tensile_surface_stress_averaged_over_directions_N_per_m": -1.2, "outer_atoms_move_out_from_slab_middle_A": [{"La": -1.36}, {"La": -0.82}]}, "ground_state": {"method": "r²SCAN", "program": "dft", "energy_above_hull_meV_per_atom": 6, "magnetic_order": "none"}, "notes_on_the_results": {"notes": ["Relaxing moves La atoms by up to 1.5 Å, so the values are of a face that has rearranged, and may no longer end as it was cut.", "Another cut of this face gives 0.72 J/m², as the mean of its two sides.", "The remaining notes are on the crystal's structure and ground state.", "The ground state's Fermi level lies about 0.2 eV below a gap of about 1.0 eV, with 1 hole between them for every 15 atoms."]}, "run_times": {"this_property": ["The learned potential PET-OMat, first guess at the structure, which DFT may not use (15 atoms): 8 s on 4 vCPUs (Intel Xeon).", "The learned potential PET-OMat, screening and relaxations of candidate slabs, 3 runs (at most 112 atoms): from 90 s (1 face) to 5.4 min (14 faces) on 16 vCPUs, summing to 8.9 min.", "r²SCAN relaxation in a fixed cell (45 atoms, 24 k-points, cell with vacuum, 6 steps): 2.4 min on 16 vCPUs (Intel Xeon).", "r²SCAN single point, 2 runs: 7 s (45 atoms, 54 k-points, cell with vacuum) and 12 s (30 atoms, 450 k-points) on one H100 GPU.", "r²SCAN single point (15 atoms, 756 k-points): 75 s on 16 vCPUs (AMD EPYC).", "r²SCAN relaxation in a fixed cell, 4 runs (cell with vacuum): from 89 s (30 atoms, 36 k-points, 11 steps) to 1.8 min (60 atoms, 18 k-points, 6 steps) on 16 vCPUs (AMD EPYC), summing to 6.6 min.", "r²SCAN single point, 7 runs: from 74 s (15 atoms, 810 k-points) to 3.6 min (60 atoms, 45 k-points, cell with vacuum) on 16 vCPUs, summing to 14 min.", "r²SCAN single point with band energies, 2 runs (30 atoms, 81 k-points, bands at 20 k-points, cell with vacuum): 81 s to 3.5 min each on 16 vCPUs.", "Together these used 10 vCPU-hours and 19 s of an H100.", "These runs were for 5 cuts of its faces together."]}}